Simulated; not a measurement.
{"formula": "Ca4Sb2S", "space_group": "I-42d", "property": "relaxed structure and formation energy", "method": {"name": "r²SCAN+rVV10", "program": "dft", "known_error": "On compounds with a large volume per atom in our tests, it missed measured formation enthalpies by 0.06 eV per atom and volumes by 1.7% on average. Its competing phases and elements may have used any of our builds. Put on one zero, their energies agreed within 0.13 meV per atom in nine of ten, but about one magnetic run in fifty ended in another state."}, "notes": ["A learned potential took the relaxation's first steps, and DFT finished it. No distortion of lower symmetry was looked for, except any that an order of spins or orbitals brings, so the crystal may be unstable against one.", "The values with spin–orbit coupling rest on a further run, with no atom moved. All the others leave it out.", "The hull is built from a list of measured and predicted phases of these elements, in the same method. Most of those were relaxed by a learned potential and then loosely by DFT, which in a few left the potential's cell as it was.", "The formation energy is relative to fcc Ca, rhombohedral Sb and orthorhombic S₈.", "Our list of phases has no other structure of this formula, so none was compared.", "The relaxed crystal is itself among the listed phases, one from the Materials Project.", "The gap in r²SCAN+rVV10 is typically 20 to 30% too narrow, by our tests.", "With spin–orbit coupling a gap in r²SCAN+rVV10 is usually too narrow, so it needn't be nearer the real one than the gap without."], "values": {"formation_energy_eV_per_atom": -1.512, "energy_above_hull_meV_per_atom": 68, "cohesive_energy_eV_per_atom": 4.02, "band_gap_eV": 1.47, "gap_is_direct": true, "least_direct_gap_eV": 1.47, "density_g_per_cm3": 3.71, "volume_Å3_per_atom": 27.88, "magnetic_order": "none", "formation_energy_with_spin_orbit_eV_per_atom": -1.512, "band_gap_with_spin_orbit_eV": 1.32, "least_direct_gap_with_spin_orbit_eV": 1.32, "dimensions_of_bonding": 3, "is_polar": false, "nearest_neighbours_Å": {"Ca–S": 2.94, "Ca–Sb": 3.05}, "neighbours": {"Ca": "2 S at 2.94 and 3.41 Å and 4 Sb at 3.05 to 3.39 Å", "Sb": "8 Ca at 3.05 to 3.39 Å", "S": "8 Ca (4 at 2.94 and 4 at 3.41 Å)"}, "shortest_distances_of_other_pairs_Å": {"Ca–Ca": 3.52}, "lowest_mixture_of_other_formulas": [{"formula": "Ca16Sb11", "space_group": "P-42_1m", "share_of_atoms": 0.551, "formation_energy_eV_per_atom": -1.224, "structure_is_from": "Alexandria"}, {"formula": "CaS", "space_group": "Fm-3m", "share_of_atoms": 0.286, "formation_energy_eV_per_atom": -2.485, "structure_is_from": "the Materials Project"}, {"formula": "Ca5Sb3", "space_group": "Pnma", "share_of_atoms": 0.163, "formation_energy_eV_per_atom": -1.196, "structure_is_from": "the Materials Project"}], "energy_above_that_mixture_meV_per_atom": 68}, "structure": {"cell": {"a": 9.103, "c": 9.419}, "sites": [["Ca", "16e", 0.071, 0.1903, 0.3041], ["Sb", "8d", 0.3724, 0.25, 0.125], ["S", "4a", 0, 0, 0]], "relaxed_in": "r²SCAN+rVV10", "before_relaxation": {"source": "a calculated one from the Materials Project", "space_group": "I-42d", "cell": {"a": 9.173, "c": 9.54}, "sites": [["Ca", "16e", 0.0702, 0.192, 0.3055], ["Sb", "8d", 0.3724, 0.25, 0.125], ["S", "4a", 0, 0, 0]]}}, "notes_on_the_results": {"notes": ["No moments survive from a start with parallel spins.", "The band gap is direct, at Γ."]}, "run_times": {"relaxation_and_ground_state": ["The learned potential PET-MAD, first guess at the structure, which DFT may not use (14 atoms): 11 s on 4 vCPUs (AMD EPYC).", "r²SCAN+rVV10 single point, 3 runs (14 atoms): from 10 s (3×3×3 k-mesh) to 27 s (3×3×3 k-mesh, spin-polarised) on 4 vCPUs, summing to 60 s.", "r²SCAN+rVV10 relaxation (14 atoms, 3×3×3 k-mesh, 5 steps): 17 s on 4 vCPUs (Intel Xeon Platinum 8488C).", "r²SCAN+rVV10 single point with band energies, 2 runs (14 atoms, 3×3×3 k-mesh): 8 s (bands at 3 k-points) and 20 s (bands at 37 k-points) on 4 vCPUs (Intel Xeon 6975P-C).", "r²SCAN+rVV10+SOC single point with band energies (14 atoms, 3×3×3 k-mesh, bands at 8 k-points): 30 s on 4 vCPUs (AMD EPYC 9R45).", "r²SCAN+rVV10+SOC single point with band energies (14 atoms, 3×3×3 k-mesh, with a search for the band edges over many further k-points): 18 s on 16 vCPUs (AMD EPYC).", "Together these used 15 vCPU-minutes."]}}